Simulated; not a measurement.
{"formula": "La3Ru3Ga", "space_group": "Cmcm", "property": "electric field gradients and quadrupole couplings", "method": {"name": "r²SCAN", "program": "dft", "known_error": "In our tests on 74 crystals, 83 quadrupole couplings of various elements lay typically 10% from the measured ones, and within 25% four times in five, though small ones can be far off."}, "notes": ["The gradients are for atoms at rest. Vzz is the tensor's principal value of largest size. A coupling is the size of eQVzz/h, for the isotope's tabulated quadrupole moment Q (Stone, IAEA, INDC(NDS)-0833, 2021). A site's number counts its element's sites in the structure's order."], "caution": "Some of these results are doubtful; see the notes after them.", "structure": {"cell": {"a": 4.149, "b": 11.241, "c": 13.442}, "sites": [["La", "4c", 0, 0.0271, 0.25], ["La", "8f", 0, 0.3016, 0.106], ["Ru", "4c", 0, 0.7323, 0.25], ["Ru", "8f", 0, 0.4107, 0.5841], ["Ga", "4a", 0, 0, 0]], "relaxed_in": "r²SCAN", "starting_structure": "a calculated one from the Alexandria database"}, "values": {"sites": {"La1": {"Vzz_1e21_V_per_m2": -5.03, "asymmetry": 0.08, "isotope": "139La", "quadrupole_coupling_size_MHz": 25.1, "highest_NQR_line_MHz": 5.37}, "La2": {"Vzz_1e21_V_per_m2": 12.1, "asymmetry": 0.94, "isotope": "139La", "quadrupole_coupling_size_MHz": 60.2, "highest_NQR_line_MHz": 11.7}, "Ru1": {"Vzz_1e21_V_per_m2": -1.62, "asymmetry": 0.67, "isotope": "101Ru", "quadrupole_coupling_size_MHz": 18.0, "highest_NQR_line_MHz": 5.04}, "Ru2": {"Vzz_1e21_V_per_m2": 12.9, "asymmetry": 0.88, "isotope": "101Ru", "quadrupole_coupling_size_MHz": 144, "highest_NQR_line_MHz": 38.7}, "Ga": {"Vzz_1e21_V_per_m2": 12.4, "asymmetry": 0.44, "Vzz_axis": "at 88° to its shortest bond (to Ru)", "isotope": "69Ga", "quadrupole_coupling_size_MHz": 51.4, "highest_NQR_line_MHz": 26.5}}}, "ground_state": {"method": "r²SCAN", "program": "dft", "energy_above_hull_meV_per_atom": 70, "magnetic_order": "none"}, "notes_on_the_results": {"notes": ["By Löwdin's projections, Ga's p orbital along the axis of Vzz holds 0.61 electrons, and the two across it 0.78 each on average. These counts move charge from anions to cations, so they compare only between sites with like neighbours, and to about 0.03 electron. In our tests an imbalance of under 0.2 electron followed the gradient poorly.", "At La1, La2, Ru1 and Ru2, a coarser mesh of k-points may change the gradient by up to a quarter, or by 0.04 × 10²¹ V/m² where it is small.", "Where the asymmetry is near 1, Vzz's sign and axis say little."]}, "run_times": {"this_property": ["r²SCAN single point with electric field gradients, 2 runs (14 atoms): 20 s (324 k-points) and 41 s (648 k-points) on 16 vCPUs.", "r²SCAN single point (14 atoms, 324 k-points): 17 s on 16 vCPUs (AMD EPYC).", "Together these used 21 vCPU-minutes."]}}